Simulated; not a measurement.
{"series": "Capture at the (-1/-2) level of defects on a site of N in wurtzite AlN", "what_changes": "the atom that is put in", "about": "These values are gathered from the members' own records, and the series may have further members that aren't given here. A pair of members is compared in the methods that have both. The methods disagree on it if two put it in opposite orders, each by more than any stated margin, and it's otherwise too close to tell if one is within that margin. Signs are counted likewise. A percentage is null where the mean size is within the margin. Agreement between methods doesn't show that they're right.", "quantities": [{"quantity": "the level above the valence band, in eV", "methods_and_checks": ["DFT, in supercells of 120 to 224 sites, with the screened hybrid HSE06, r²SCAN with 1/ε∞ of exact exchange (DD-r²SCAN), the middle-range hybrid HISS and plain r²SCAN. Each has its own band edges and its own curves, along the line between the two charges' minima. A small v is a vacancy. HSE06's levels passed their lab check, missing 55 measured ones, mostly in Si, Ge and GaN, by 0.13 eV on average (10% of the gap), while HISS's and r²SCAN's failed it. HSE06's differences within a host missed by 0.14 eV, nearly their own mean size, its only three in oxides were about 0.4 eV too shallow, and no gate oxide or silicon nitride was checked."], "members": [{"member": "v_N", "note": "Its own record has further notes.", "HSE06": 5.38, "DD-r²SCAN": 5.77, "HISS": 5.97, "r²SCAN": 4.64}, {"member": "Al_N", "HSE06": 4.67, "DD-r²SCAN": 5.28, "HISS": 5.25, "r²SCAN": 4.17}], "agreement": {"margin": 0.03, "all methods": {"on_each_member's_sign": {"agree": 2, "disagree": 0}, "on_each_pair's_order": {"agree": 1, "disagree": 0}}, "DD-r²SCAN against HSE06": {"on_each_member's_sign": {"agree": 2, "disagree": 0}, "on_each_pair's_order": {"agree": 1, "disagree": 0}, "mean_difference": 0.5, "mean_absolute_difference_as_percent_of_the_mean_size": 10.0, "mean_absolute_difference_in_changes_between_members_as_percent_of_their_mean_size": 31.0}, "HISS against HSE06": {"on_each_member's_sign": {"agree": 2, "disagree": 0}, "on_each_pair's_order": {"agree": 1, "disagree": 0}, "mean_difference": 0.585, "mean_absolute_difference_as_percent_of_the_mean_size": 11.6, "mean_absolute_difference_in_changes_between_members_as_percent_of_their_mean_size": 1.4}, "r²SCAN against HSE06": {"on_each_member's_sign": {"agree": 2, "disagree": 0}, "on_each_pair's_order": {"agree": 1, "disagree": 0}, "mean_difference": -0.62, "mean_absolute_difference_as_percent_of_the_mean_size": 12.3, "mean_absolute_difference_in_changes_between_members_as_percent_of_their_mean_size": 33.8}}}, {"quantity": "the mean of the two charges' relaxation energies, in eV", "methods_and_checks": ["DFT, in supercells of 120 to 224 sites, with the screened hybrid HSE06, r²SCAN with 1/ε∞ of exact exchange (DD-r²SCAN), the middle-range hybrid HISS and plain r²SCAN. Each has its own band edges and its own curves, along the line between the two charges' minima. A small v is a vacancy. These missed their lab check: 20 in HSE06, mostly in GaN, were too large by 0.17 eV on average (53% of their mean), as an offset and not a factor, though changes within a host were good to 28%."], "members": [{"member": "v_N", "note": "Its own record has further notes.", "HSE06": 0.94, "DD-r²SCAN": 1.08, "HISS": 1.05, "r²SCAN": 1.0}, {"member": "Al_N", "HSE06": 0.66, "DD-r²SCAN": 0.69, "HISS": 0.71, "r²SCAN": 0.65}], "agreement": {"margin": 0.03, "all methods": {"on_each_member's_sign": {"agree": 2, "disagree": 0}, "on_each_pair's_order": {"agree": 1, "disagree": 0}}, "DD-r²SCAN against HSE06": {"on_each_member's_sign": {"agree": 2, "disagree": 0}, "on_each_pair's_order": {"agree": 1, "disagree": 0}, "mean_difference": 0.085, "mean_absolute_difference_as_percent_of_the_mean_size": 10.6, "mean_absolute_difference_in_changes_between_members_as_percent_of_their_mean_size": 39.3}, "HISS against HSE06": {"on_each_member's_sign": {"agree": 2, "disagree": 0}, "on_each_pair's_order": {"agree": 1, "disagree": 0}, "mean_difference": 0.08, "mean_absolute_difference_as_percent_of_the_mean_size": 10.0, "mean_absolute_difference_in_changes_between_members_as_percent_of_their_mean_size": 21.4}, "r²SCAN against HSE06": {"on_each_member's_sign": {"agree": 2, "disagree": 0}, "on_each_pair's_order": {"agree": 1, "disagree": 0}, "mean_difference": 0.025, "mean_absolute_difference_as_percent_of_the_mean_size": 4.4, "mean_absolute_difference_in_changes_between_members_as_percent_of_their_mean_size": 25.0}}}, {"quantity": "the classical barrier to capturing an electron, in eV, where the level is in the gap and the curves give one under 2.5", "methods_and_checks": ["DFT, in supercells of 120 to 224 sites, with the screened hybrid HSE06, r²SCAN with 1/ε∞ of exact exchange (DD-r²SCAN), the middle-range hybrid HISS and plain r²SCAN. Each has its own band edges and its own curves, along the line between the two charges' minima. A small v is a vacancy. These missed their lab check: half of 16 in HSE06 were 0.12 to 2.3 eV where the measured activation energy is under 0.09, so a high one doesn't show that the real capture is slow."], "members": [{"member": "v_N", "note": "Its own record has further notes. DD-r²SCAN's, HISS's and r²SCAN's rest on an extended curve.", "DD-r²SCAN": 0.05, "HISS": 0.06}, {"member": "Al_N", "HSE06": 0.03, "r²SCAN": 0.0}]}]}